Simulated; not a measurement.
{"formula": "BaSrYWO6", "space_group": "P2", "property": "effective masses", "method": {"name": "r²SCAN+U without spin–orbit coupling or phonons, as the bare bands' conductivity masses, averaged over each edge's carriers at 300 K", "program": "The DFT code and BoltzTraP2 26.3.1"}, "notes": ["A carrier's mass is the harmonic mean over directions.", "The distance to the next band is the least at one k-point, among the states within 0.1 eV of the edge.", "A density-of-states mass is that of one band with both spins which would hold as many carriers.", "Spin–orbit coupling on its heavy atoms can change the masses markedly.", "The moments are held in their order, which a real crystal may have lost at 300 K. Another order, even of nearly the same energy, can halve or double a heavy mass.", "Values are capped at 50 mₑ. A heavier mass is only rough, and the interpolation's noise can make it far too light.", "These masses can depend strongly on the U, and with the same U two codes differed by a quarter in one of our tests. Real carriers in such a crystal may hop as small polarons, which are left out.", "Coordinates of k are in the reciprocal axes of the conventional cell.", "The remaining notes are on the crystal's structure and ground state.", "The gap in r²SCAN+U may be too narrow, but a U on Mo or W can also open a gap in a crystal that is really a metal.", "The magnetic orders were compared without spin–orbit coupling, which is strong on W, and can change which is lowest.", "r²SCAN+U can choose the wrong magnetic order, or give one to a crystal that really has none.", "A U can give moments to a compound with one d electron that really has none, as it does the metal SrVO₃, and VO₂, whose ions really pair.", "With a U, an order of the d orbitals can distort a crystal far more than it really does."], "caution": "Some of these results are doubtful; see the notes after them.", "structure": {"cell": {"a": 8.286, "b": 8.442, "c": 8.294, "beta": 90.11}, "sites": [["Ba", "1a", 0, 0, 0], ["Ba", "1b", 0, 0.008, 0.5], ["Ba", "1c", 0.5, 0.503, 0], ["Ba", "1d", 0.5, 0.0043, 0.5], ["Sr", "1a", 0, 0.5053, 0], ["Sr", "1b", 0, 0.502, 0.5], ["Sr", "1c", 0.5, 0.0084, 0], ["Sr", "1d", 0.5, 0.5115, 0.5], ["Y", "2e", 0.2502, 0.2562, 0.2496], ["Y", "2e", 0.2502, 0.7535, 0.7507], ["W", "2e", 0.2514, 0.2581, 0.7499], ["W", "2e", 0.2512, 0.7516, 0.2506], ["O", "2e", 0.0117, 0.2808, 0.7138], ["O", "2e", 0.0213, 0.7331, 0.2866], ["O", "2e", 0.2096, 0.731, 0.012], ["O", "2e", 0.2127, 0.2751, 0.9786], ["O", "2e", 0.2344, 0.0188, 0.762], ["O", "2e", 0.2335, 0.9916, 0.2398], ["O", "2e", 0.2744, 0.4939, 0.7319], ["O", "2e", 0.2752, 0.5167, 0.2666], ["O", "2e", 0.2838, 0.2486, 0.5207], ["O", "2e", 0.288, 0.7624, 0.4882], ["O", "2e", 0.4786, 0.7761, 0.21], ["O", "2e", 0.4879, 0.2327, 0.7913]], "relaxed_in": "r²SCAN+U (U = 3 eV on W)", "starting_structure": "a calculated one from the Materials Project"}, "values": {"electron_mass_mₑ": 0.88, "electron_masses_by_direction_mₑ": {"at 4° from [10−1]": 0.58, "at 4° from [101]": 0.59, "along b": "over 50"}, "electron_density_of_states_mass_mₑ": 1.2, "effective_density_of_conduction_states_at_300_K_per_cm3": 3.4e+19, "conduction_bottom_at": "Γ", "distance_to_the_next_conduction_band_of_its_spin_eV": 0.02, "distance_to_the_conduction_bottom_of_the_other_spin_eV": 0.43, "hole_mass_mₑ": 3.8, "hole_masses_by_direction_mₑ": {"along b": 1.8, "at 10° from [101]": 5.7, "at 10° from [10−1]": 16}, "hole_density_of_states_mass_mₑ": 4.8, "effective_density_of_valence_states_at_300_K_per_cm3": 2.6e+20, "valence_top_at": "zone-boundary point k = (0.5, 0.5, −0.5)", "distance_to_the_next_valence_band_of_its_spin_eV": 0.0, "distance_to_the_valence_top_of_the_other_spin_eV": 2.32}, "ground_state": {"method": "r²SCAN+U", "program": "dft", "energy_above_hull_meV_per_atom": 28, "magnetic_order": "ferromagnetic", "kind_of_order_is_decided_in_this_method": false}, "notes_on_the_results": {"notes": ["Electrons, whose edge lies at Γ: 0.58 mₑ at 4° from [10−1], 0.59 at 4° from [101] and 80 along b, with a harmonic mean of 0.88. Their density-of-states mass, that of one band with both spins which would hold as many carriers as all their valleys do, is 1.23 mₑ. At the edge's own wavevector, the next band of its spin lies 0.05 eV higher. Among the states within 0.1 eV of the edge, that vertical distance falls to about 0.02 eV. The other spin's edge lies about 0.43 eV higher.", "The remaining notes are on the crystal's structure and ground state.", "The crystal's relaxation began in space group P222 with 40 atoms in the primitive cell, and didn't keep that symmetry.", "The lowest calculated mixture of competing phases rests on the fitted energy of W, with which that metal's compounds are usually off by 0.1 eV for each of its atoms, and seldom by over 0.3. Alloys and other metal-rich compounds of W are left out in r²SCAN+U, and one of them might lower the mixture.", "The magnetic order is undecided, since the lowest states are too close to rank with confidence.", "The gap depends on the order: in r²SCAN+U and on the same k-points, another state, with opposed spins and no net moment, has a gap that is 0.23 eV wider."], "on_the_method": {"known_error": "We have no test on magnets or on bands as narrow as its holes', whose masses depend strongly on the functional and the U, and whose real carriers often hop as small polarons."}}, "run_times": {"this_property": ["r²SCAN+U single point with band energies, 5 runs (40 atoms, 96 k-points, spin-polarised): from 3.6 min (bands at 33 k-points) to 15 min (bands at 320 k-points) on 16 vCPUs, summing to 40 min.", "BoltzTraP2, band interpolation and Boltzmann transport (40 atoms, 8 bands, 485 irreducible k-points): 3 s on 4 vCPUs (AMD EPYC).", "Together these used 11 vCPU-hours."]}}